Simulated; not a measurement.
{"formula": "Al2Ge2O7", "space_group": "C2/c", "property": "core-level binding energy in X-ray photoemission", "of": {"line": "Al 2p3/2"}, "method": {"name": "HSE06 without the valence electrons' spin–orbit coupling, with a core electron taken out of one atom in a supercell of 88 atoms, and the valence electrons relaxed (ΔSCF)", "program": "dft", "known_error": "In our tests without moments, this calculation in HSE06 missed 25 measured lines of B to Ti by 0.45 eV on average, mostly on the low side."}, "notes": ["The hole leaves the supercell charged. The DFT code adds 0.69 eV for its periodic images, with the electrons' permittivity of 2.9 to 3.0 that it gives in r²SCAN.", "Counted from the valence band's top, an energy tells as much of that top as of the atom's charge, and a spectrum that is counted from the Fermi level would lie higher.", "The energies are the calculation's own, with no measured line to set their scale. In the supercell, the DFT code's search for a lower state of the electrons was off. Satellites, vibrations and surfaces are left out.", "The remaining notes are on the crystal's structure and ground state.", "The gap in r²SCAN is typically 20 to 30% too narrow, by our tests."], "values": {"binding_energy_from_the_valence_band_top_eV": 71.1, "counted_from": "the valence band's top"}, "structure": {"cell": {"a": 7.159, "b": 7.742, "c": 9.716, "beta": 110.5}, "sites": [["Al", "8f", 0.1706, 0.0769, 0.4788], ["Ge", "8f", 0.2406, 0.2518, 0.7945], ["O", "4e", 0, 0.6657, 0.25], ["O", "8f", 0.1008, 0.0831, 0.1026], ["O", "8f", 0.2111, 0.2723, 0.3714], ["O", "8f", 0.2135, 0.4314, 0.1016]], "relaxed_in": "r²SCAN", "starting_structure": "a measured one from the Crystallography Open Database"}, "ground_state": {"method": "r²SCAN", "program": "dft", "energy_above_hull_meV_per_atom": 28, "magnetic_order": "none"}, "notes_on_the_results": {"notes": ["The same calculation in plain r²SCAN gives 73.50 eV. Part of that difference is the core's own, and alike in all of the element's crystals."]}, "run_times": {"this_property": ["HSE06 single point (22 atoms, 36 k-points): 28 s on 16 vCPUs (Intel Xeon).", "r²SCAN DFPT permittivity and Born charges with their ground state (22 atoms, 45 k-points, 45-point k-mesh for the density and further k-points of its own for the field's response): 11 s on 16 vCPUs (AMD EPYC).", "pydefect, image-charge correction: 1 s on 4 vCPUs (AMD EPYC).", "HSE06 ΔSCF core-level binding energy from a ground state and a spin-polarised core-hole run (88 atoms, 9 k-points): 44 min on 32 vCPUs (AMD EPYC).", "r²SCAN single point (22 atoms, 36 k-points): 10 s on 4 vCPUs (Intel Xeon).", "r²SCAN ΔSCF core-level binding energy from a ground state and a spin-polarised core-hole run (88 atoms, 9 k-points): 2.0 min on 16 vCPUs (AMD EPYC).", "Together these used 24 vCPU-hours."]}}